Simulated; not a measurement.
{"formula": "Zn4O(AsO4)2", "space_group": "P2_1/c", "property": "point defect", "of": {"defect": "Si on As's site", "site": ["As", "4e", 0.0013, 0.5166, 0.2146]}, "method": {"name": "HSE06 supercell at one k-point, with the atoms held where r²SCAN left them after a search in PBEsol, and corrected for its size", "program": "VASP 6.6.1, with our DFT code for the band gap and the permittivities, and pydefect 0.10.1 for the correction", "known_error": "Only two deep acceptors' levels were checked, which were 0.06 and 0.13 eV deeper than measured; it binds localised holes less deeply than our study in r²SCAN, by up to 2 eV in the widest gaps."}, "notes": ["Only the nearest neighbours are listed, so longer bonds may be left out.", "The remaining notes are on the crystal's structure and ground state.", "The gap of an oxide of Zn, Cd, In or tetravalent Sn in r²SCAN is often half the real one."], "caution": "Some of these results are doubtful; see the notes after them.", "values": {"host_band_gap_eV": 3.8, "stable_charges": [0, -1], "further_charges_may_be_stable": true, "transition_levels": [{"charges": "0/-1", "above_valence_band_eV": 0.73, "below_conduction_band_eV": 3.07}]}, "structure": {"cell": {"a": 9.798, "b": 8.184, "c": 10.41, "beta": 120.9}, "sites": [["Zn", "4e", 0.0162, 0.1927, 0.0059], ["Zn", "4e", 0.295, 0.7428, 0.9578], ["Zn", "4e", 0.3457, 0.1816, 0.5226], ["Zn", "4e", 0.3986, 0.0207, 0.8453], ["As", "4e", 0.0013, 0.5166, 0.2146], ["As", "4e", 0.3431, 0.5048, 0.7348], ["O", "4e", 0.022, 0.0001, 0.1363], ["O", "4e", 0.055, 0.6572, 0.8867], ["O", "4e", 0.1053, 0.1709, 0.4043], ["O", "4e", 0.1931, 0.5725, 0.2838], ["O", "4e", 0.2604, 0.6631, 0.6154], ["O", "4e", 0.278, 0.1799, 0.1547], ["O", "4e", 0.3246, 0.5244, 0.8869], ["O", "4e", 0.4545, 0.0147, 0.6927], ["O", "4e", 0.4947, 0.1742, 0.0087]], "relaxed_in": "r²SCAN", "starting_structure": "a measured one from the Crystallography Open Database"}, "ground_state": {"method": "r²SCAN", "program": "our DFT code", "energy_above_hull_meV_per_atom": 0, "magnetic_order": "none"}, "notes_on_the_results": {"notes": ["Charges from +1 to −1 were calculated, in a supercell of 120 atoms whose images lie 10.4 Å apart. There, at one mean-value k-point, away from Γ, VASP relaxed ten defect structures with PBEsol, and then, with r²SCAN, the best at each charge that the defect held. A relaxation stops, often at its first step in the second functional, once it is predicted to gain under 4 meV more in the first or 8 meV in the second, and that gain is counted. One that runs out of steps may have up to 50 meV left. The size correction (after Kumagai and Oba) uses a static permittivity of 8.8 to 14.5 by axis. Of two sites it is on the one that is lowest at a charge of −1, by 0.03 eV in PBEsol. Its other charges were started only there, and on another site its levels may differ.", "VASP then ran HSE06 on two of the defect's structures and on the perfect cell, with the atoms held. Those are the states that were stable in r²SCAN or might become so, and the hybrid hasn't tested any other charge. The valence-band top is the perfect cell's highest level, moved by r²SCAN's step from its k-point to the true top, and the gap of 3.8 eV is HSE06's by our DFT code.", "As the Fermi level rises through the gap, the defect's charge goes from 0 to −1. (0/−1) lies 0.73 eV above the valence-band top and 3.07 eV below the conduction-band bottom. No positive state was found to be stable in the gap (but no starting structure put a second hole into the first one's distortion).", "Counting from the valence-band top, the study from r²SCAN's energies, in the same gap, has (0/−1) at 1.19 eV. That study's energy at a charge of 0 isn't plain r²SCAN's, whose self-interaction tends to spread a carrier. The trapped hole's energy is taken from its orbital, as calculated in the same structure without that carrier.", "At a charge of −1, it has 4 O at 1.64 Å, where As had 4 O at 1.69 Å. At a charge of 0, with one unpaired electron and 65% of the atoms' spin on one O, it has 4 O at 1.61 to 1.68 Å, where As had 4 O at 1.69 Å.", "With self-interaction taken out, the study in r²SCAN traps a hole 1.19 eV from the valence-band top, at a charge of 0. Methods can differ by half an eV or more on such a carrier, even on one structure.", "HSE06 often makes so wide a gap too narrow, by a few tenths of an eV or, in the widest, by over 2 eV, so levels may lie further from one edge or both than is given, and one just inside the true gap may be missed.", "Another form of this crystal is 1 meV per atom lower, so this one may be unstable to a distortion that this supercell can't hold."]}, "run_times": {"this_property": ["Our DFT code, r²SCAN single point (60 atoms, 16 k-points): 12 s on 16 vCPUs (AMD EPYC).", "Our DFT code, HSE06 single point with band energies (60 atoms, 20 k-points, bands at 1 k-point): 49 min on 32 vCPUs (AMD EPYC).", "Our DFT code, r²SCAN single point with band energies (60 atoms, 36 k-points, bands at 4 k-points): 19 s on 16 vCPUs (AMD EPYC).", "Our DFT code, r²SCAN DFPT Γ-point phonons, permittivity and Born charges with their ground state (60 atoms, 24 k-points, further k-points of its own for the field's response): 12 min on 16 vCPUs (AMD EPYC).", "pydefect, finite-size charge corrections, 18 runs: 2 to 6 s each on 4 vCPUs (AMD EPYC), summing to 49 s.", "Its runs, timed or not, include those on the perfect crystal, and the semilocal search for the defect's structures."]}}